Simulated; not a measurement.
{"formula": "CaSc2O4", "space_group": "Fd-3m", "property": "point defect", "of": {"defect": "Zr on Sc's site"}, "method": {"name": "r²SCAN supercell at one k-point, searched from several starting structures in PBEsol, corrected for its size, and set against HSE06's band edges", "program": "VASP 6.6.1, with our DFT code for the band edges and the permittivity, and pydefect 0.10.1 for the correction"}, "notes": ["Charges from +1 to −1 were calculated, in a supercell of 84 atoms whose images lie 11.1 Å apart. There, at one mean-value k-point, away from Γ, VASP relaxed nine defect structures with PBEsol, and then, with r²SCAN, the best at each charge that the defect held. A relaxation stops, often at its first step in the second functional, once it is predicted to gain under 4 meV more in the first or 8 meV in the second, and that gain is counted. One that runs out of steps may have up to 50 meV left. The size correction (after Kumagai and Oba) uses a static permittivity of 16.3.", "The remaining notes are on the crystal's structure and ground state.", "The gap in r²SCAN is typically 20 to 30% too narrow, by our tests."], "caution": "Some of these results are doubtful; see the notes after them.", "values": {"host_band_gap_eV": 5.57, "stable_charges": [1, 0], "further_charges_may_be_stable": true, "transition_levels": [{"charges": "+1/0", "above_valence_band_eV": null, "below_conduction_band_eV": null}], "formation_energy_with_fermi_level_at_valence_band_top_eV": {"+1": -4.23, "0": null}, "formation_energy_with_fermi_level_in_mid_gap_eV": -1.45, "growth_for_these_energies": {"favours_the_defect": "most", "chemical_potentials_from_elements_at_0_K_eV": {"Zr": -0.12, "Sc": -1.04}, "in_equilibrium_with": ["the phases into which the crystal would decompose, in its place", "solid CaO from the Materials Project", "solid Sc₂O₃ from the Materials Project", "solid Zr₃O from the Materials Project", "solid Ca₂ZrO₄ (structure by analogy)"]}, "unpaired_electrons": {"+1": 0, "0": 1}}, "structure": {"origin_choice": 2, "cell": {"a": 9.068}, "sites": [["Ca", "8a", 0.125, 0.125, 0.125], ["Sc", "16d", 0.5, 0.5, 0.5], ["O", "32e", 0.2662, 0.2662, 0.2662]], "relaxed_in": "r²SCAN", "starting_structure": "a calculated one from the Open Quantum Materials Database"}, "ground_state": {"method": "r²SCAN", "program": "our DFT code", "energy_above_hull_meV_per_atom": 25, "magnetic_order": "none"}, "notes_on_the_results": {"notes": ["Aligned by the mean electrostatic potential, HSE06's valence-band top lies 0.70 eV below r²SCAN's, and its conduction-band bottom 0.55 eV above r²SCAN's, whose gap is 4.32 eV with the supercell's settings. Unless it is said below, a deep level stays put while those edges move, so its depth changes by that edge's shift.", "It isn't known whether the defect can turn negative.", "At a charge of +1, it has 6 O at 2.11 Å, where Sc had 6 O at 2.13 Å. At a charge of 0 the defect has the localised electron. 50% of its orbital is on one Zr, with 17% in all on two Sc nearby. The Zr's 6 bonds to O, of 2.11 Å, lengthen by between 0.02 and 0.07 Å.", "These energies put the crystal 8 meV per atom above its competing phases of other formulas, which is within the functional's error, so it is taken as level with them, which narrows the chemical potentials' range or fixes them.", "The following capture's numbers are only for information, and aren't settled, since the energy of one of its two charges isn't. At a charge of 0 the defect can capture a hole from the valence-band top, which frees 5.05 eV. The atoms then move, by 1.0 amu^½ Å in mass-weighted distance, and give 0.80 eV to phonons, so the emission peaks at 4.25 eV. Of that relaxation, 0.38 eV is the correction for the cell's size, mostly for the ions' polarisation beyond it. The motion and its forces are only those within the cell. By the forces that set off that motion, the phonons' mean energy is 71 meV, and so the Huang–Rhys factor is 11. That makes the band 0.56 eV wide at half its height in the cold, and 0.60 eV at 300 K. The two states' parabolas cross 5.7 eV up, which is the classical barrier to capture without light. Any error in HSE06's gap passes into these energies.", "Where Zr has a partly filled d or f shell, its levels are less sure, since r²SCAN misplaces such a shell. At a charge of −1 the extra electrons spread widely from each of the search's usual starting structures that settled in PBEsol, whose conduction band lies too low. So three distorted starting structures were relaxed again at a k-point where that band lies 0.33 eV higher. None gave a settled structure with those electrons localised in the gap. A DX centre isn't ruled out.", "At a charge of 0 the electron is loosely trapped. In our tests such ones came out up to 1.1 eV deeper than in HSE06, so that charge's energy and levels aren't settled.", "These numbers aren't settled, and are only for information. With the Fermi level at the valence-band top, the formation energy came out at 0.82 eV at a charge of 0. A localised carrier's energy is from an orbital of the distorted cell without it, and moves with its band edge from r²SCAN to HSE06. Counted from the valence-band top, the runs put the level (+1/0) at 5.05 eV.", "O₂ is taken as no richer than at 1000 K and 1 bar, and all else is at 0 K. With the Fermi level less than 4.23 eV above the valence-band top its energy is below zero, so it would form until it had pushed the Fermi level back.", "Only the nearest neighbours are listed, so longer bonds may be left out. HSE06 often makes so wide a gap too narrow, by a few tenths of an eV or, in the widest, by over 2 eV, so levels may lie further from one edge or both than is given, and one just inside the true gap may be missed. The edges' error also passes into the formation energies of charged states, and of those with a shallow or localised carrier.", "The remaining notes are on the crystal's structure and ground state.", "The crystal lies 25 meV per atom above another structure of this formula, a measured one (COD 1528585) in space group Pnma."], "on_the_method": {"known_error": "Twenty donors' levels were 0.15 eV from measured ones on average, but the seven deeper than 0.1 eV were 0.4 off and the worst 1.4; formation energies were 0.5 eV off for Schottky and Frenkel pairs, nearly all in halides, and a like calculation of neutral oxygen vacancies was 0.8 eV off."}}, "run_times": {"this_property": ["Our DFT code, r²SCAN single point (14 atoms, 4×4×4 k-mesh): 6 s on 4 vCPUs (Intel Xeon).", "Our DFT code, HSE06 single point with band energies (14 atoms, 3×3×3 k-mesh, bands at 1 k-point): 11 s on 16 vCPUs (Intel Xeon).", "Our DFT code, r²SCAN single point with band energies (14 atoms, 5×5×5 k-mesh, bands at 4 k-points): 6 s on 4 vCPUs (Intel Xeon).", "Our DFT code, r²SCAN DFPT Γ-point phonons, permittivity and Born charges with their ground state (14 atoms, 4×4×4 k-mesh, further k-points of its own for the field's response): 21 s on 16 vCPUs (AMD EPYC).", "pydefect, finite-size charge corrections, 12 runs: 2 to 3 s each on 4 vCPUs, summing to 26 s.", "Its runs, timed or not, include those on the perfect crystal, and any on an element, but not those behind its hull of competing phases."]}}